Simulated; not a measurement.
{"formula": "Co4NiIn5", "space_group": "P4/mmm", "property": "plasma frequency and Fermi velocity", "method": {"name": "r²SCAN", "program": "The DFT code and BoltzTraP2 26.3.1", "known_error": "In our tests on 28 metals, its plasma frequencies missed the measured ones by 13% in the median and were mostly too high, most of all in the magnets Fe and FeSn, at 1.7 and 2.6 times the measured."}, "notes": ["BoltzTraP2 interpolated the bands from 2160 irreducible k-points. The sums over the Fermi surface are at 300 K, without spin–orbit coupling, averaged over magnetic domains. The plasma frequency is Drude's, unscreened. All electrons are taken to have one mean free path λ, which isn't calculated. Correlations that make electrons heavier are left out.", "These are the figures of the magnetic order that is given, and can change much with that order.", "The remaining notes are on the crystal's structure and ground state.", "r²SCAN puts the magnetic metals Cr, Fe and Co too low in energy beside many of their compounds, so one that has been made can seem unstable, most of all where that element is among its competing phases.", "r²SCAN can give a metal moments that are too large, or that the real one lacks, and can choose the wrong order."], "caution": "The crystal's structure or ground state is in some doubt; see the notes after the results.", "structure": {"cell": {"a": 3.116, "c": 15.632}, "sites": [["Ni", "1a", 0, 0, 0], ["Co", "2g", 0, 0, 0.1981], ["Co", "2g", 0, 0, 0.3997], ["In", "1d", 0.5, 0.5, 0.5], ["In", "2h", 0.5, 0.5, 0.0995], ["In", "2h", 0.5, 0.5, 0.2999]], "relaxed_in": "r²SCAN", "starting_structure": "a guess, made by putting other elements into a known structure and scaling its cell"}, "values": {"plasma_frequency_eV": 3.37, "rms_fermi_velocity_1e5_m_per_s": 3.54, "resistivity_times_mean_free_path_1e-16_ohm_m2": 17.8, "lowest_plasma_frequency_eV": 3.23, "highest_plasma_frequency_eV": 3.65, "resistivity_times_mean_free_path_along_best_axis_1e-16_ohm_m2": 17.0, "resistivity_times_mean_free_path_along_worst_axis_1e-16_ohm_m2": 18.3}, "ground_state": {"method": "r²SCAN", "program": "dft", "energy_above_hull_meV_per_atom": 183, "magnetic_order": "antiferromagnetic"}, "notes_on_the_results": {"notes": ["The plasma frequency is 3.23 eV in the ab plane and 3.65 along c, with a root mean square of 3.37. On their own k-mesh, these sums have 0.53 states per eV and atom at the Fermi level.", "The resistivity times λ is 18.3 × 10⁻¹⁶ Ω m² in the ab plane and 17.0 along c, with a harmonic mean of 17.8.", "The remaining notes are on the crystal's structure and ground state.", "In its magnetic order, a distortion strains the crystal by up to 1.5%, which is averaged out in the structure that is given."]}, "run_times": {"this_property": ["r²SCAN single point with band energies, 16 runs (20 atoms, 336 k-points, spin-polarised): from 40 s (bands at 66 k-points) to 2.2 min (bands at 320 k-points) on 16 vCPUs (AMD EPYC), summing to 22 min.", "BoltzTraP2, band interpolation and Boltzmann transport, 5 runs (20 atoms, 24 bands): from 6 s (66 irreducible k-points) to 33 s (2,160 irreducible k-points) on 4 vCPUs (AMD EPYC), summing to 60 s.", "Together these used 6.0 vCPU-hours."]}}